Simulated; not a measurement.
{"formula": "Pd3Pt3Au2", "space_group": "C2/m", "property": "Bader charges", "method": {"name": "r²SCAN, with Bader's analysis of the density", "program": "our DFT code", "known_error": "In our tests on over 100 crystals, our DFT code's and VASP's mean charges of an element differed by 0.01 e in the median, and by about 0.3 e at most, in perchlorates, where our DFT code's match a calculation with all the electrons."}, "notes": ["A Bader charge is not an oxidation state: in a salt it's usually smaller, and in an alloy it also counts how the atoms share the space.", "Our own script averages the atoms' charges, and gives any maximum of the density on a bond between two like atoms of a non-metal or metalloid to those atoms.", "Electrons between the atoms, as in an electride, count as an atom's unless the density has a maximum there.", "The values leave out spin–orbit coupling."], "caution": "The crystal's structure or ground state is in some doubt; see the notes after the results.", "structure": {"cell": {"a": 5.651, "b": 11.249, "c": 4.837, "beta": 125.35}, "sites": [["Pd", "2a", 0, 0, 0], ["Pd", "4h", 0, 0.1251, 0.5], ["Pt", "2b", 0, 0.5, 0], ["Pt", "4h", 0, 0.3814, 0.5], ["Au", "4g", 0, 0.2504, 0]], "relaxed_in": "r²SCAN", "starting_structure": "a calculated one from the Alexandria database"}, "values": {"mean_charges_e": {"Pd": 0.11, "Pt": -0.09, "Au": -0.03}, "mean_basin_volumes_Å3": {"Pd": 14.5, "Pt": 16.4, "Au": 16.4}}, "ground_state": {"method": "r²SCAN", "program": "our DFT code", "energy_above_hull_meV_per_atom": 57, "magnetic_order": "ferromagnetic", "kind_of_order_is_decided_in_this_method": false}, "notes_on_the_results": {"notes": ["The remaining notes are on the crystal's structure and ground state.", "The magnetic order is undecided, since the lowest states are too close to rank with confidence. DFT often gives a metal weak moments that the real one lacks, so this one's may not be real.", "The moments vanish in a run with spin–orbit coupling, so the magnetic order that is given may exist only without it."]}, "run_times": {"this_property": ["Our DFT code, r²SCAN single point with Bader charges (8 atoms, 750 k-points, spin-polarised): 97 s on 16 vCPUs (AMD EPYC)."]}}